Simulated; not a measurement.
{"material": "amorphous Ge₂₃Se₇₇", "family": "infrared chalcogenide glasses", "design": {"base": "Se", "second": "Ge", "second_percent": 23, "third": null, "third_percent": 0, "fourth": null, "fourth_percent": 0}, "nominal_atomic_percent": {"Ge": 23.0, "Se": 77.0}, "method": "One cell of this glass, which learned potentials quenched from the melt and DFT then relaxed. One cell's values scatter about the glass's. The melts were cooled under a load, which was chosen to bring six trial glasses near their measured densities. So fast a quench leaves more disorder than a real glass has, and the composition may really crystallise or unmix. VASP then calculated the cells in r²SCAN+rVV10 at one k-point, without spin. A cell counts as relaxed if no force is over 0.15 eV/Å. A learned potential proposes how the ions follow a strain or a field, and directions in which it slides are pinned. That can leave one cell's modulus a fifth too high. The moduli are Voigt's averages, an upper bound. Neighbours are counted within 0.4 Å of the sum of their covalent radii but not across four-membered rings, and their means are over the atoms. The mean bond length averages each kind of bond's median. The formation energy is from the elements' crystals and molecules, whose runs had their own cutoff and k-meshes, with no correction. The electrons' responses are plain r²SCAN's. The spectrum is of independent electrons on a finer mesh, with the empty bands raised by HSE06's shift. Tauc's line is fitted where α is 100,000 to 400,000 per cm. The index is at 1550 nm, from that spectrum alone. The index leaves out the defects' absorption, below the Tauc gap or under 0.25 eV in r²SCAN. A nearly gapless cell's index can be a fifth from the others'.", "check_against_measurements": {"summary": "Against measurements on chalcogenide films and glasses, this method's mean error, and its root-mean-square error in a change, were: density 3% low and 4% (32 cases, and 1 with no value); Young's modulus 14% low and 20% (32 cases); index 7% high and 11% (18 cases); dielectric constant κ 4% high and 24% (8 cases, and 2 with no value); Tauc gap 22% low and 29% (27 cases). Over amorphous materials of all sorts, they were 1% high and 2% for 50 bond lengths, and 1% high and 13% for 53 coordination numbers. Between like materials the Tauc gap did no better than predicting no change. There were too few cases to judge dielectric constant κ. No formation energy or thermal conductivity was compared.", "properties": {"density": {"bar": "met", "least_change_taken_as_resolved": "10%"}, "Young's modulus": {"bar": "missed, with an error in a change of 20%, against a bar of 13% and 44% for predicting no change", "least_change_taken_as_resolved": "22%"}, "refractive index": {"bar": "missed, with an error in a change of 11%, against a bar of 3.5% and 22% for predicting no change", "least_change_taken_as_resolved": "13%"}, "mean bond length": {"bar": "missed, with an error in a change of 2.7% among films, against a bar of 2% and 22% for predicting no change", "least_change_taken_as_resolved": "4%"}, "mean coordination number": {"bar": "missed, with an error in a change of 13% (15% among films), against a bar of 10% and 69% for predicting no change", "least_change_taken_as_resolved": "17%"}}, "failed": {"Tauc gap, between like materials": "an error in a change of 29%, against a bar of 9% and 24% for predicting no change"}}, "atoms_in_the_cell": {"Ge": 23, "Se": 77}, "density_g_per_cm3": 4.038, "youngs_modulus_gpa": 10.604, "mean_coordination": 2.46, "mean_bond_length_angstrom": 2.371, "formation_energy_ev_per_atom": -0.131, "static_dielectric_constant": 6.861, "refractive_index": 2.378, "tauc_gap_ev": 1.8, "bulk_modulus_gpa": 9.409, "shear_modulus_gpa": 4.041, "electronic_dielectric_constant": 5.588, "hse06_gap_between_levels_at_gamma_ev": 2.018, "failures": [], "structure_from_the_learned_potential": {"cubic_cell_side_angstrom": 14.703, "positions_angstrom": {"Ge": [[5.25, 6.485, 14.034], [8.143, 6.125, 4.191], [1.48, 10.12, 5.565], [7.846, 7.307, 7.544], [0.505, 10.829, 10.952], [0.191, 0.606, 1.755], [9.199, 12.196, 3.311], [14.178, 2.137, 10.988], [10.805, 4.276, 2.917], [6.054, 13.902, 3.66], [5.83, 4.475, 6.502], [7.106, 2.526, 11.868], [6.076, 14.351, 13.66], [4.814, 1.065, 6.56], [3.306, 4.539, 0.62], [12.291, 1.295, 3.774], [8.998, 1.081, 2.661], [1.008, 8.354, 2.583], [10.704, 2.086, 10.926], [12.024, 10.025, 12.491], [0.758, 11.631, 2.038], [10.055, 8.698, 9.915], [1.144, 13.619, 9.989]], "Se": [[4.076, 14.243, 4.915], [4.713, 0.182, 11.795], [4.399, 13.912, 0.572], [12.599, 0.097, 1.752], [9.709, 2.889, 1.318], [10.161, 0.968, 4.724], [2.004, 9.866, 1.059], [9.555, 5.813, 8.286], [13.476, 9.096, 3.083], [5.662, 4.665, 0.795], [9.72, 7.544, 11.974], [4.702, 9.788, 13.355], [10.251, 14.45, 10.984], [0.931, 1.239, 3.971], [11.311, 11.803, 4.405], [0.896, 8.525, 10.395], [5.446, 12.367, 1.957], [1.18, 12.129, 4.32], [11.266, 7.416, 8.335], [9.336, 13.736, 1.491], [6.311, 6.096, 11.923], [8.13, 8.187, 5.369], [2.551, 12.028, 11.071], [7.193, 1.141, 6.627], [2.261, 4.923, 2.736], [6.155, 9.625, 11.529], [13.375, 1.397, 8.864], [3.828, 3.232, 6.241], [1.189, 13.473, 0.631], [5.931, 8.559, 0.247], [10.36, 9.594, 1.06], [11.508, 2.822, 8.824], [6.557, 0.694, 10.428], [2.748, 2.405, 14.418], [0.433, 6.136, 1.947], [3.811, 8.88, 7.871], [1.82, 14.399, 7.864], [10.844, 6.375, 1.81], [12.978, 3.558, 3.46], [6.031, 5.075, 4.238], [13.995, 12.25, 9.473], [6.668, 1.368, 2.931], [3.223, 8.632, 10.138], [14.14, 9.195, 6.489], [9.039, 3.743, 11.324], [8.434, 10.218, 2.169], [2.495, 8.282, 4.443], [7.314, 1.637, 14.05], [14.146, 10.854, 13.078], [13.201, 10.982, 1.709], [4.008, 0.237, 8.628], [11.985, 7.656, 12.562], [11.221, 13.614, 7.576], [10.687, 11.503, 6.633], [8.49, 6.469, 1.858], [13.874, 0.383, 5.268], [0.389, 4.314, 10.737], [7.99, 9.275, 8.876], [11.267, 10.69, 10.321], [5.263, 4.042, 11.518], [7.346, 3.172, 7.779], [1.02, 0.51, 11.736], [5.751, 6.281, 8.056], [0.455, 2.419, 0.215], [9.326, 14.184, 8.855], [10.395, 11.059, 13.86], [12.4, 2.362, 12.562], [3.022, 10.974, 7.176], [0.96, 5.723, 5.897], [7.619, 12.564, 13.243], [6.872, 11.857, 11.164], [0.162, 3.878, 7.081], [2.89, 6.354, 13.849], [9.778, 4.64, 5.009], [7.589, 12.69, 5.002], [0.417, 7.393, 7.538], [1.713, 3.805, 8.879]]}}, "structure_relaxed_by_dft": {"cubic_cell_side_angstrom": 14.716, "positions_angstrom": {"Ge": [[5.297, 6.332, 13.982], [8.566, 6.392, 4.203], [1.337, 9.901, 5.667], [7.959, 7.491, 7.522], [0.38, 10.896, 10.818], [0.138, 0.434, 1.824], [9.077, 12.346, 3.265], [14.157, 2.066, 10.936], [11.009, 4.306, 2.934], [5.956, 14.059, 3.641], [6.14, 4.553, 6.315], [7.121, 2.465, 11.694], [6.194, 14.326, 13.613], [4.853, 1.189, 6.546], [3.283, 4.472, 0.617], [12.228, 1.209, 3.795], [8.878, 1.277, 2.749], [1.007, 8.233, 2.704], [10.672, 1.958, 10.87], [11.989, 10.345, 12.584], [0.725, 11.495, 2.158], [10.009, 8.852, 10.074], [1.17, 13.642, 9.892]], "Se": [[4.05, 14.278, 5.027], [4.858, 14.63, 11.689], [4.437, 14.354, 0.495], [12.526, 0.003, 1.754], [9.654, 3.061, 1.423], [10.079, 1.105, 4.784], [2.0, 9.737, 1.163], [9.573, 5.962, 8.358], [13.526, 9.047, 3.295], [5.663, 4.411, 0.613], [9.551, 7.873, 12.196], [4.859, 9.79, 13.63], [10.165, 14.338, 10.979], [0.82, 1.06, 4.065], [11.174, 11.835, 4.328], [0.506, 8.549, 10.319], [5.215, 12.64, 1.882], [1.122, 11.958, 4.462], [11.319, 7.499, 8.633], [9.182, 13.981, 1.518], [6.17, 6.015, 11.776], [8.376, 8.439, 5.392], [2.529, 11.925, 10.88], [7.238, 1.117, 6.621], [2.269, 4.766, 2.762], [5.688, 9.815, 11.52], [13.41, 1.304, 8.801], [4.087, 3.403, 6.023], [1.284, 13.348, 0.8], [6.26, 8.31, 0.157], [10.164, 9.764, 0.937], [11.46, 2.624, 8.739], [6.533, 0.681, 10.205], [2.556, 2.446, 14.266], [0.453, 6.024, 2.0], [3.684, 8.801, 8.171], [1.797, 14.513, 7.786], [11.235, 6.283, 1.636], [13.118, 3.401, 3.462], [6.536, 5.172, 4.07], [13.938, 12.404, 9.373], [6.541, 1.55, 2.991], [2.83, 8.448, 10.372], [14.031, 8.852, 6.484], [9.051, 3.698, 11.169], [8.216, 10.524, 1.954], [2.515, 8.158, 4.546], [7.684, 1.454, 13.762], [14.167, 11.119, 12.997], [13.221, 10.772, 1.726], [3.893, 0.601, 8.646], [11.8, 7.991, 12.864], [11.124, 13.59, 7.538], [10.549, 11.509, 6.551], [8.959, 6.819, 1.865], [13.74, 0.177, 5.291], [0.311, 4.266, 10.688], [7.978, 9.405, 8.933], [11.26, 10.847, 10.356], [5.226, 3.912, 11.406], [7.557, 3.193, 7.66], [1.069, 0.494, 11.664], [5.877, 6.383, 7.83], [0.345, 2.291, 0.297], [9.218, 14.14, 8.849], [10.749, 11.578, 14.196], [12.369, 2.223, 12.513], [2.763, 10.794, 7.381], [1.113, 5.551, 5.918], [7.458, 12.281, 13.67], [7.422, 11.611, 11.499], [0.32, 3.642, 7.033], [2.918, 6.415, 14.007], [10.26, 5.016, 5.063], [7.479, 12.8, 4.967], [0.439, 7.127, 7.57], [1.729, 3.64, 8.942]]}}, "run_times": ["melt and quench on a learned NEP in LAMMPS, and an anneal on PET-MAD-S 1.6, 6 runs (100 atoms): 791 to 1,201 s each on 4 vCPUs (AMD EPYC).", "r²SCAN+rVV10 relaxation in VASP, 6 runs (100 atoms): 435 to 1,938 s each on 16 vCPUs (AMD EPYC, Intel Xeon).", "r²SCAN response to a field in VASP, 4 runs (100 atoms): 1,221 to 2,270 s each on 16 vCPUs (AMD EPYC, Intel Xeon).", "r²SCAN+rVV10 force constants in VASP, 4 runs (100 atoms): 515 to 1,366 s each on 16 vCPUs (AMD EPYC, Intel Xeon).", "r²SCAN+rVV10 elastic constants in VASP, 6 runs (100 atoms): 712 to 1,521 s each on 16 vCPUs (AMD EPYC).", "HSE06 levels in VASP, 4 runs (100 atoms): 158 to 204 s each on 16 vCPUs (AMD EPYC, Intel Xeon).", "r²SCAN optical spectrum in VASP, 4 runs (100 atoms): 534 to 703 s each on 16 vCPUs (AMD EPYC)."]}